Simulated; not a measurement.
{"formula": "SrMnN2", "space_group": "P2_1/c", "property": "lattice thermal conductivity", "of": {"temperature_K": 600}, "method": {"name": "the phonons' Boltzmann equation with three-phonon, four-phonon and isotope scattering but none by spins, and wave-like tunnelling between branches, on forces from r²SCAN", "program": "The DFT code, phono3py 4.13 and FourPhonon 1.3, with our own scripts for the force constants", "known_error": "In our test of r²SCAN near 300 K on 7 crystals with such strongly damped phonons, it was typically a factor of 1.4 from the measured value, and mostly too low. None of those was a metal or a magnet, or held hydrogen."}, "notes": ["The crystal is taken as perfectly ordered, and any mixing of its elements on one kind of site, as in a solid solution, would usually lower the conductivity, and greatly if their masses differ widely.", "The conductivity is a mean over directions, for the perfect lattice as it is at 0 K, whether or not that survives to this temperature.", "The force constants were fitted to the forces in 80 randomly displaced supercells, without the long-range forces of Born charges, for which the crystal's gap in r²SCAN is too narrow.", "The forces are those of the antiferromagnetic state that was calculated, at 0 K. Heat that the spins carry is left out, and so is their scattering of phonons. That scattering would lower the lattice's part, above all where the spins are disordered. In our test at 300 K, MnF₂, MnO and MnTe, and NiO and Fe₂O₃ with a U, came out at 0.7 to 1.4 times their measured conductivities, but Cr₂O₃ at 3.4 times.", "The strongest bonds set the cubic forces' share, which says little of a loosely held atom.", "The carriers' medians are weighted by the heat that each mode carries, and that of the free path needn't be the product of the other two. These medians follow whichever modes still carry the heat, so more scattering can raise them.", "Branches are counted from the lowest at each wavevector.", "The phonons' mesh has 441 wavevectors, and a listed mode's share of the heat is that of all its equivalent wavevectors together. The modes nearest Γ also stand for the longer waves that the mesh misses, so their shares, and those of the lowest frequencies, depend on the mesh. The four-phonon rates are sampled at random, so the lifetime and share of a mode that is scattered mostly that way can be far off.", "Tunnelling between branches is in the conductivity, and is left out of the shares of the heat and of the medians.", "An element's sites are numbered in the order in which the structure lists them.", "The heat capacity and the diffusivity too are the vibrations' alone.", "Wavevectors q are in the reciprocal axes of the conventional cell.", "The remaining notes are on the crystal's structure and ground state.", "r²SCAN can choose the wrong magnetic order, or give one to a crystal that really has none."], "caution": "Some of these results are doubtful; see the notes after them.", "values": {"conductivity_W_per_m_K": 1.4, "conductivity_by_axis_W_per_m_K": {"a": 1.5, "b": 1.4, "c": 1.4}, "principal_conductivities_W_per_m_K": [1.4, 1.4, 1.5], "isotopically_pure_conductivity_W_per_m_K": 1.4, "conductivity_in_100_nm_grains_W_per_m_K": 1.3, "frequency_below_which_heat_is_carried_in_100_nm_grains_cm-1": {"50%": 61, "90%": 256}, "percent_of_heat_by_the_lowest_three_branches_in_100_nm_grains": 61, "lattice_thermal_diffusivity_mm2_per_s": 0.54, "isochoric_heat_capacity_MJ_per_m3_K": 2.69, "heat_carriers": {"median_free_path_nm": 4.6, "median_speed_km_per_s": 2.4, "median_lifetime_ps": 1.8, "percent_of_heat_capacity_that_carries_half_the_heat": 1.1}, "frequency_below_which_heat_is_carried_cm-1": {"50%": 56, "90%": 224}, "percent_of_heat_by_frequency_cm-1": {"0 to 50": 45, "50 to 100": 29, "100 to 150": 11, "150 to 200": 4, "200 to 250": 2, "250 to 300": 2, "300 to 350": 2, "over 350": 4}, "percent_of_heat_by_branch": {"1": 15, "2": 29, "3": 21, "4": 4, "5": 2, "6": 3, "7 to 48": 26}, "modes_that_carry_the_most_heat": [{"branch": 3, "at": "q = (1/7, 0, 0)", "equivalent_wavevectors": 2, "frequency_cm-1": 45, "speed_km_per_s": 5.2, "lifetime_ps": 6.6, "percent_of_heat": 3.0}, {"branch": 2, "at": "q = (0, 0, 1/9)", "equivalent_wavevectors": 2, "frequency_cm-1": 21, "speed_km_per_s": 3.6, "lifetime_ps": 15, "percent_of_heat": 2.9}, {"branch": 3, "at": "q = (0, 0, 1/9)", "equivalent_wavevectors": 2, "frequency_cm-1": 36, "speed_km_per_s": 4.6, "lifetime_ps": 8.8, "percent_of_heat": 2.8}, {"branch": 2, "at": "q = (1/7, 0, 0)", "equivalent_wavevectors": 2, "frequency_cm-1": 22, "speed_km_per_s": 3.0, "lifetime_ps": 18, "percent_of_heat": 2.7}, {"branch": 3, "at": "q = (1/7, 0, −1/9)", "equivalent_wavevectors": 2, "frequency_cm-1": 49, "speed_km_per_s": 5.3, "lifetime_ps": 5.0, "percent_of_heat": 2.4}, {"branch": 2, "at": "q = (0, 1/7, 0)", "equivalent_wavevectors": 2, "frequency_cm-1": 19, "speed_km_per_s": 2.9, "lifetime_ps": 20, "percent_of_heat": 2.2}, {"branch": 3, "at": "q = (1/7, 1/7, 0)", "equivalent_wavevectors": 4, "frequency_cm-1": 56, "speed_km_per_s": 4.8, "lifetime_ps": 3.5, "percent_of_heat": 2.2}, {"branch": 2, "at": "q = (1/7, 1/7, 0)", "equivalent_wavevectors": 4, "frequency_cm-1": 30, "speed_km_per_s": 3.0, "lifetime_ps": 7.4, "percent_of_heat": 1.8}], "heat_capacity_weighted_anharmonic_linewidth_percent_of_frequency": 7.0, "cubic_forces_at_classical_thermal_displacements_percent_of_harmonic": 26, "four_phonon_percent_of_heat_carrying_phonons_scattering": 16, "tunnelling_percent_of_conductivity": 32}, "structure": {"cell": {"a": 6.028, "b": 7.492, "c": 5.522, "beta": 112.24}, "sites": [["Sr", "4e", 0.1597, 0.081, 0.3262], ["Mn", "4e", 0.3835, 0.6407, 0.4317], ["N", "4e", 0.2875, 0.0915, 0.9218], ["N", "4e", 0.2475, 0.712, 0.0885]], "relaxed_in": "r²SCAN", "starting_structure": "a calculated one from the Materials Project"}, "ground_state": {"method": "r²SCAN", "program": "dft", "energy_above_hull_meV_per_atom": 31, "magnetic_order": "antiferromagnetic"}, "notes_on_the_results": {"notes": ["The direction of the lowest principal value lies 18° from the normal to a and b.", "The conductivity would be 14% higher without four-phonon scattering, and unchanged in the relaxation-time approximation.", "Our own correction for the longest sound waves, which phono3py's mesh samples poorly, gives 10% of the conductivity.", "The grains' walls are taken to scatter every phonon. The conductivity in grains includes 0.46 W/(m K) of tunnelling, which was calculated again with the walls' scattering added to the modes' widths.", "Tunnelling isn't calculated again for the mean values without four-phonon scattering and with one isotope of each element, but is held at 0.46 W/(m K).", "By the fitted force constants, the lowest optical mode at Γ is 82 cm⁻¹, with 62% of its kinetic energy on Sr, 23% on N (16% on N2) and 16% on Mn; and the lowest mode of the waves that double the cell, at q = (1/2, 0, 1/2), is 26 cm⁻¹, with 51% of its kinetic energy on Sr, 28% on N (18% on N2 and 10% on N1) and 21% on Mn. Under 40 cm⁻¹ the fit can be off by tens of cm⁻¹, and can hide a weak instability. A mode can be low because its atoms are heavy, so these shares needn't show which atom is held most loosely.", "At 600 K its phonons are strongly damped. Heat then also shifts their frequencies, which is left out, and can change the value by a third or more.", "A separate calculation of its harmonic spectrum, by frozen waves, found no imaginary mode at its own wavevectors.", "The remaining notes are on the crystal's structure and ground state.", "Calculated moments can open a gap as narrow as this crystal's in one that is really a metal, as r²SCAN's do in TaSe₂, though a real gap may also be wider."]}, "run_times": {"this_property": ["Drawing of randomly displaced supercells: 2 s on 4 vCPUs (AMD EPYC).", "r²SCAN single point, 90 runs (spin-polarised): from 26 s (48 atoms, 24 k-points) to 3.3 min (80 atoms, 48 k-points) on 16 vCPUs, summing to 1.9 h.", "phono3py and FourPhonon, phonon Boltzmann transport with three-phonon scattering and randomly sampled four-phonon processes, after a fit of force constants to given forces (16 atoms, 441 three-phonon q-points): 6.0 min on 16 vCPUs (AMD EPYC).", "Together these used 32 vCPU-hours."]}}